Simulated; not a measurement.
{"formula": "Nd3Au3Sb4", "space_group": "I-43d", "property": "relaxed structure and formation energy", "method": {"name": "r²SCAN+rVV10", "program": "our DFT code", "known_error": "On compounds with a large volume per atom in our tests, it missed measured formation enthalpies by 0.06 eV per atom and volumes by 1.7% on average. Its competing phases and elements may have used one too. Put on one zero, their energies agreed within 0.13 meV per atom in nine of ten, but about one magnetic run in fifty ended in another state."}, "notes": ["A learned potential took the relaxation's first steps, and DFT finished it. No distortion of lower symmetry was looked for, except any that an order of spins or orbitals brings, so the crystal may be unstable against one.", "The values with spin–orbit coupling rest on a further run, with no atom moved. All the others leave it out.", "The hull is built from a list of measured and predicted phases of these elements, in the same method. Most of those were relaxed by a learned potential and then loosely by DFT, which in a few left the potential's cell as it was.", "The formation energy is relative to double hcp Nd, fcc Au and rhombohedral Sb.", "Our list of phases has no other structure of this formula, so none was compared.", "Nd is calculated as trivalent, with its 4f electrons held in the core, so their moment and levels are left out. Its PAW file is pslibrary's, regenerated with an added f projector that was set by agreement with VASP.", "Holding 4f in the core leaves false steps in formation energy from one lanthanide to the next. The energy above the hull mostly cancels these steps. A frozen 4f shell overstates the lanthanides' contraction. In our r²SCAN tests against measured cells, insulators' volumes were typically 2% too large with Pr or Nd and 1 to 2% too small with Dy to Tm, against 0.5% too large with Y, La or Lu.", "Without spin–orbit coupling, a narrow gap in r²SCAN+rVV10 of a compound of Sb, Te, Hg or Tl can be too wide as well as too narrow.", "With spin–orbit coupling a gap in r²SCAN+rVV10 is usually too narrow, so it needn't be nearer the real one than the gap without.", "Its values with spin–orbit coupling are our DFT code's without it, plus the changes that VASP finds in r²SCAN, since our DFT code can't add it with our PAW files that hold 4f electrons in the core."], "values": {"formation_energy_eV_per_atom": -1.013, "energy_above_hull_meV_per_atom": 0, "band_gap_eV": 0.71, "gap_is_direct": false, "least_direct_gap_eV": 0.86, "density_g_per_cm3": 9.95, "volume_Å3_per_atom": 25.21, "magnetic_order_without_4f_moments": "none", "formation_energy_with_spin_orbit_eV_per_atom": -1.01, "band_gap_with_spin_orbit_eV": 0.57, "least_direct_gap_with_spin_orbit_eV": 0.74, "dimensions_of_bonding": 3, "is_polar": false, "nearest_neighbours_Å": {"Au–Sb": 2.81, "Nd–Au": 3.07}, "neighbours": {"Nd": "4 Au at 3.07 Å and 8 Sb (4 at 3.44 and 4 at 3.50 Å)", "Au": "4 Sb at 2.81 Å and 4 Nd at 3.07 Å", "Sb": "3 Au at 2.81 Å and 6 Nd (3 at 3.44 and 3 at 3.50 Å)"}, "shortest_distances_of_other_pairs_Å": {"Sb–Sb": 3.72}, "lowest_mixture_of_other_formulas": [{"formula": "NdAuSb", "space_group": "P6_3/mmc", "share_of_atoms": 0.6, "formation_energy_eV_per_atom": -1.05, "structure_is_from": "the Materials Project"}, {"formula": "NdAuSb2", "space_group": "P4/nmm", "share_of_atoms": 0.4, "formation_energy_eV_per_atom": -0.81, "structure_is_from": "the Materials Project"}], "energy_above_that_mixture_meV_per_atom": -59}, "structure": {"cell": {"a": 10.028}, "sites": [["Nd", "12a", 0.375, 0, 0.25], ["Au", "12b", 0.875, 0, 0.25], ["Sb", "16c", 0.0857, 0.0857, 0.0857]], "relaxed_in": "r²SCAN+rVV10", "before_relaxation": {"source": "a calculated one from the Open Quantum Materials Database", "space_group": "I-43d", "cell": {"a": 10.08}, "sites": [["Nd", "12a", 0.375, 0, 0.25], ["Au", "12b", 0.875, 0, 0.25], ["Sb", "16c", 0.0876, 0.0876, 0.0876]]}}, "notes_on_the_results": {"notes": ["The relaxed crystal is itself among the listed phases, one built by analogy with a form of Pr₃Au₃Sb₄.", "No moments survive from a start with parallel spins.", "The band gap is indirect, from a point near k = (0.34, 0, 0) to Γ. At their nearest, the two edges' k-points lie 0.21 Å⁻¹ apart. The least direct gap lies at Γ. Here k is in the reciprocal axes of the conventional cell.", "In VASP's r²SCAN, the gap with spin–orbit coupling is 0.56 eV, against 0.71 eV without it. Its band edges weren't searched for again with spin–orbit coupling, so its gap with that may be too wide."]}, "run_times": {"relaxation_and_ground_state": ["The learned potential PET-OMat, first guess at the structure, which DFT may not use (20 atoms): 11 s on 4 vCPUs (AMD EPYC).", "Our DFT code, r²SCAN+rVV10 single point, 3 runs (20 atoms): from 21 s (5×5×5 k-mesh) to 39 s (128 k-points) on 4 vCPUs, summing to 90 s.", "Our DFT code, r²SCAN+rVV10 relaxation (20 atoms, 32 k-points, 4 steps): 27 s on 4 vCPUs (AMD EPYC).", "Our DFT code, r²SCAN+rVV10 single point with band energies, 2 runs (20 atoms, 4×4×4 k-mesh): 20 s (bands at 9 k-points) and 21 s (bands at 20 k-points) on 16 vCPUs (AMD EPYC)."]}}